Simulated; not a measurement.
{"step": "Al(CH3CH(CH2)CH3)(Cp)* → Al(Cp)* + CH3CH(CH2)CH3*", "abbreviations": {"CH3CH(CH2)CH3": "isobutyl, C4H9", "Cp": "cyclopentadienyl, C5H5"}, "face": "θ-CuAl₂(101)", "about": "Part of a network of reactions for the thermal atomic layer deposition of CuAl2 on itself. The slab was cut from the crystal at rev-vdW-DF2's lattice (a = 6.044, c = 4.870 Å), and is 6.3 Å thick, with its lowest 42% of atoms held and Al and Cu outermost. In rev-vdW-DF2 its surface energy is 20% above that of the lowest face that was tried, (001), at chemical potentials midway between those of the film's equilibria with its two neighbouring solids. In rev-vdW-DF2's tests of this slab with Cl, CO and an adatom, a finer k-mesh than the energies' moved an energy of adsorption by up to 0.03 eV (2.5%), a wider cell (where the site was the same) by 0.01 eV (1.1%), and more held layers by 0.11 eV (10.4%), where the percentages are of those energies' mean size. By rev-vdW-DF2's static energies this ending would take up more Al even at the film's Al-poor limit, so a lone fragment here binds to a face that would probably be partly covered. The film is taken to be this form of the crystal, though it may grow in another, or be amorphous.", "method": "Plane-wave PAW DFT in our DFT code. rev-vdW-DF2 made the structures and vibrations, from starts that learned potentials proposed, and r²SCAN+rVV10, optB88-vdW and RPBE are single points on those structures. optB88-vdW is close kin to rev-vdW-DF2, so their agreement shows little, and RPBE has no dispersion, so it binds large fragments too weakly. A star marks what is adsorbed. Each fragment is alone in its cell on a clean face, where a film that grows is crowded and rough. Energies are electronic, with no zero-point energy unless they say so. The slab is Al64Cu32, with its lowest 40 atoms held, in a cell of 1.88 nm² by 25 Å, with a dipole correction. Its k-mesh is 2×2 shifted for structures and 2×2 shifted for energies, which are extrapolated from a Gaussian smearing of 0.2 eV. Each energy had a search for lower electronic states. rev-vdW-DF2's also tested for a magnet, and the other methods have spin only where it found one. Wavenumbers are with the slab held still, so by the reduced mass the stretch of a bond to one of its atoms is too low, by up to about half where that atom is much the lighter. Reactants and products are each at their lowest found, and apart, from runs that aren't among those timed here. Atoms count as bonded within 1.22 times the sum of their covalent radii plus 0.1 Å, and hollows of different stacking aren't told apart.", "search": "The learned potential PET-MAD began 18 scans and 40 guesses with the bonds half made, and refined the lowest, which it also tried at 24 other places. Another learned potential climbed from 32 copies of the lowest tops. DFT tried 3 of the lowest paths, and a lower one may exist. Moves between sites and conformers are taken to be faster than the step. One calculator jumped between all these structures, which is the likely cause of any warning on its trajectory's energy.", "known_errors": ["Against 15 barriers of small molecules on Ru, Rh, Ir and NiAl, derived from measurements (three are those of functionals that match molecular beams, one of them RPBE), the mean absolute error was 0.41 eV (46% of the mean size) in rev-vdW-DF2, 0.50 (55%) in r²SCAN+rVV10, 0.35 (39%) in optB88-vdW and 0.16 (18%) in RPBE. On average rev-vdW-DF2 put the 7 from the gas 0.56 eV (77%) too low, the 5 splittings on the surface 0.29 eV (31%) too low and the 3 recombinations 0.28 eV (22%) too high. In rev-vdW-DF2, 29 differences between them of over 0.2 eV (0.87 on average) were 58% off, and 86% had the right sign. So rev-vdW-DF2 missed our pass mark (0.2 eV and 25%, with differences under 50% off and 85% right in sign). RPBE met it. Trends between faces are barely tested. No measured case had a halogen, a precursor or a large ligand, or was on Mo or a silicide.", "In all 26 whole reactions that were checked against tabulated enthalpies (of metal halides, carbonyls and RuO₄), all four methods put the way from the gaseous precursor to the film too far uphill, by a mean 1.6 to 1.9 eV a molecule (47% to 57% of the mean size). Their spread doesn't show this error, and how it's shared among the steps is unknown.", "A random 162 steps were searched again on PET-MAD alone, about three times as hard and from another seed. In rev-vdW-DF2 its top was over 0.1 eV lower (about 14% of a typical barrier) in 24, and that much higher in 11. Only 10 of the lower ones were converged saddles that lead to the products, and those were at most 0.5 eV lower.", "As a test of the program alone, VASP made r²SCAN+rVV10 single points on the same structures for 1099 steps of smaller fragments without spin. Its barriers differed from our DFT code's by a mean 0.004 eV (0.6% of their mean size), and by at most 0.03."], "outcome": "The top is a saddle that was converged on DFT's forces, with a negative curvature along its mode. DFT relaxations from its two sides gave the structures before and after it. Those could stop at 0.05 eV/Å, so either may be a shelf and no true minimum.", "top_above_the_reactants_eV": {"rev-vdW-DF2": 0.65, "r²SCAN+rVV10": 0.73, "optB88-vdW": 0.68, "RPBE": 0.56, "range": "0.17 eV, 26% of their mean size (0.08 eV without RPBE)"}, "reaction_energy_eV": {"rev-vdW-DF2": -0.2, "r²SCAN+rVV10": -0.2, "optB88-vdW": -0.12, "RPBE": -0.56, "range": "0.44 eV, 163% of their mean size (0.08 eV without RPBE)", "signs": "agree"}, "rates": {"about": "By transition-state theory, at kT/h over the highest in free energy of the top and the two sides, with no tunnelling, diffusion or count of equivalent paths. Where two fragments meet, a constant is per site, and is to be multiplied by both coverages. The adsorbate's atoms vibrate harmonically on a rigid slab, with imaginary modes and those under 50 cm⁻¹ raised to that, which understates the entropy of what is loosely bound.", "°C": [200, 300, 400], "forward": {"rev-vdW-DF2_zero_point_change_to_the_top_eV": -0.01, "rev-vdW-DF2_prefactor_over_the_top_at_300_°C_per_s": "3.1e+12", "log10_rate_constant_per_s": {"rev-vdW-DF2": [5.7, 6.9, 7.7], "r²SCAN+rVV10": [4.8, 6.1, 7.1], "optB88-vdW": [5.4, 6.7, 7.5], "RPBE": [6.6, 7.6, 8.4], "range": [1.8, 1.5, 1.3], "range_without_RPBE": [0.9, 0.8, 0.6]}}, "backward": {"rev-vdW-DF2_zero_point_change_to_the_top_eV": -0.03, "rev-vdW-DF2_prefactor_over_the_top_at_300_°C_per_s": "1.0e+12", "log10_rate_constant_per_s": {"rev-vdW-DF2": [3.2, 4.8, 5.9], "r²SCAN+rVV10": [2.4, 4.1, 5.2], "optB88-vdW": [3.8, 5.3, 6.3], "RPBE": [0.3, 2.4, 3.8], "range": [3.5, 2.9, 2.5], "range_without_RPBE": [1.4, 1.2, 1.1]}}}, "in_rev-vdW-DF2": {"apart": {"Al(CH3CH(CH2)CH3)(Cp)*": "Al to 2 Al and 1 Cu; C to 1 Al", "Al(Cp)*": "Al to 3 Al and 1 Cu", "CH3CH(CH2)CH3*": "C to 1 Al"}, "along_the_path": {"before": {"eV_against_the_top_on_the_structures_mesh": -0.64, "parting_Al1–C2_Å": 2.0, "bonded": "Al to 2 Al and 1 Cu; C to 1 Al"}, "top": {"eV_against_the_top_on_the_structures_mesh": 0.0, "parting_Al1–C2_Å": 2.41, "bonded": "Al to 2 Al and 1 Cu; C to 1 Al"}, "after": {"eV_against_the_top_on_the_structures_mesh": -0.4, "parting_Al1–C2_Å": 3.43, "bonded": "Al to 2 Al and 1 Cu; C to 1 Al"}}, "at_the_top": {"bonds_to_the_slab_Å": {"Al1–Cu(s)": [2.31], "Al1–Al(s)": [2.78, 3.05], "C2–Al(s)": [2.14]}, "own_bonds_Å": {"Al1–C2": 2.41, "C2–C5": 1.54, "C5–C7": 1.53, "C5–C11": 1.53, "Al1–C17": 2.13, "C15–C17": 1.42, "Al1–C19": 2.19, "C17–C19": 1.46, "C19–C21": 1.42, "C15–C23": 1.41, "C21–C23": 1.41}, "bader_charge_e": 0.04, "bader_charges_e": {"Al1": 1.59, "C2": -0.8, "C5": 0.07, "C7": 0.02, "C11": 0.02, "C15": -0.09, "C17": -0.39, "C19": -0.34, "C21": -0.08, "C23": -0.09}, "work_function_eV": {"clean": 4.58, "with_it": 4.05}, "d_band_centre_of_the_bonded_atoms_when_clean_eV": -3.3, "largest_move_of_a_slab_atom_Å": 0.27, "wavenumbers_cm-1": "87i 34 43 48 54 71 86 97 112 140 182 188 190 227 238 276 360 386 458 484 549 568 603 744 763 782 784 822 831 853 896 897 925 939 965 981 1005 1037 1054 1057 1110 1141 1159 1183 1243 1294 1302 1329 1344 1348 1357 1369 1424 1425 1431 1437 1446 1449 2808 2843 2856 2920 2924 2980 2983 2998 3000 3106 3117 3125 3133 3145", "structure_Å": "Al1 0.00 0.00 1.80; C2 0.37 2.38 1.99; H3 1.27 2.82 1.51; H4 0.85 1.72 2.75; C5 -0.40 3.46 2.78; H6 -0.70 4.23 2.04; C7 0.51 4.15 3.80; H8 -0.02 4.96 4.32; H9 0.86 3.43 4.56; H10 1.40 4.58 3.31; C11 -1.68 2.93 3.43; H12 -1.46 2.21 4.23; H13 -2.33 2.44 2.69; H14 -2.25 3.76 3.88; C15 -0.81 -1.62 3.71; H16 -1.86 -1.69 3.97; C17 0.00 -0.46 3.89; H18 -0.26 0.42 4.48; C19 1.32 -0.77 3.36; H20 2.21 -0.15 3.46; C21 1.28 -2.11 2.90; H22 2.10 -2.63 2.42; C23 -0.02 -2.62 3.12; H24 -0.36 -3.62 2.85; Al(s) 1.71 -0.18 -0.72; Cu(s) -0.86 -0.45 -0.30; Al(s) -0.63 2.11 0.11"}}, "notes": ["Whatever has over nine atoms other than H is in a wider cell than the rest. Each energy is taken against its own cell's clean slab."], "run_times": ["a search for a fragment's poses with the learned potential PET-MAD (120 atoms): 1,614 s on 16 vCPUs (AMD EPYC).", "a search for a step's saddles with the learned potential PET-MAD (120 atoms): 2,056 s on 16 vCPUs (AMD EPYC).", "rev-vdW-DF2 search for a saddle and its ends in our DFT code, with the learned potential PET-MAD choosing the steps, 2 runs (120 atoms): 715 to 1,737 s each on 16 vCPUs (AMD EPYC).", "rev-vdW-DF2 relaxation of a slab in our DFT code (96 atoms): 142 s on 16 vCPUs (Intel Xeon).", "rev-vdW-DF2 single point on a slab in our DFT code, with a search for lower electronic states, 3 runs (96 to 120 atoms): 40 to 324 s each on 16 vCPUs (Intel Xeon).", "r²SCAN+rVV10 single point on a slab in our DFT code, with a search for lower electronic states, 2 runs (96 to 120 atoms): 105 to 136 s each on 16 vCPUs (AMD EPYC, Intel Xeon).", "optB88-vdW single point on a slab in our DFT code, with a search for lower electronic states, 2 runs (96 to 120 atoms): 31 to 52 s each on 16 vCPUs (AMD EPYC).", "RPBE single point on a slab in our DFT code, with a search for lower electronic states, 2 runs (96 to 120 atoms): 27 to 49 s each on 16 vCPUs (AMD EPYC).", "searches for saddles and their ends with a learned potential, and not DFT (120 atoms): 28 s on one shared H100.", "rev-vdW-DF2 force constants of an adsorbate by finite differences in our DFT code, 4 runs (120 atoms): 773 to 936 s each on 16 vCPUs (AMD EPYC)."]}